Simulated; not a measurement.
{"formula": "Sr2Ni3PdSb4", "space_group": "P-4m2", "property": "electric field gradients and quadrupole couplings", "method": {"name": "r²SCAN", "program": "our DFT code", "known_error": "In our tests on 74 crystals, 83 quadrupole couplings of various elements lay typically 10% from the measured ones, and within 25% four times in five, though small ones can be far off."}, "notes": ["The gradients are for atoms at rest. Vzz is the tensor's principal value of largest size. A coupling is the size of eQVzz/h, for the isotope's tabulated quadrupole moment Q (Stone, IAEA, INDC(NDS)-0833, 2021). A site's number counts its element's sites in the structure's order.", "Spin–orbit coupling is left out, which can move the gradients at and beside Sb. In our tests it moved some heavy elements' by next to nothing, and Bi's in Bi₂Se₃ by over half.", "The gradient at Pd is what is left of large parts that cancel. In our repeats of gradients over 0.3 × 10²¹ V/m² that passed our other checks, our DFT code's and VASP's sizes differed by over a quarter at 3 of 36 sites of Pd and 12 of 55 of Pt."], "caution": "Some of these results are doubtful; see the notes after them.", "structure": {"cell": {"a": 4.553, "c": 10.266}, "sites": [["Sr", "2g", 0, 0.5, 0.2443], ["Ni", "1a", 0, 0, 0], ["Ni", "2g", 0, 0.5, 0.6182], ["Pd", "1b", 0.5, 0.5, 0], ["Sb", "1c", 0.5, 0.5, 0.5], ["Sb", "1d", 0, 0, 0.5], ["Sb", "2g", 0, 0.5, 0.8668]], "relaxed_in": "r²SCAN", "starting_structure": "a calculated one from the Alexandria database"}, "values": {"sites": {"Sr": {"Vzz_1e21_V_per_m2": 0.86, "asymmetry": 0.28, "isotope": "87Sr", "quadrupole_coupling_size_MHz": 6.31, "highest_NQR_line_MHz": 1.04}, "Ni1": {"Vzz_1e21_V_per_m2": -0.48, "asymmetry": 0.0, "isotope": "61Ni", "quadrupole_coupling_size_MHz": 1.89, "highest_NQR_line_MHz": 0.943}, "Ni2": {"Vzz_1e21_V_per_m2": -1.71, "asymmetry": 0.04, "isotope": "61Ni", "quadrupole_coupling_size_MHz": 6.71, "highest_NQR_line_MHz": 3.35}, "Pd": {"Vzz_1e21_V_per_m2": 0.86, "asymmetry": 0.0, "isotope": "105Pd", "quadrupole_coupling_size_MHz": 13.7, "highest_NQR_line_MHz": 4.1}, "Sb1": {"Vzz_1e21_V_per_m2": -19.8, "asymmetry": 0.0, "Vzz_axis": "along c", "isotope": "121Sb", "quadrupole_coupling_size_MHz": 260, "highest_NQR_line_MHz": 78.1}, "Sb2": {"Vzz_1e21_V_per_m2": -20.6, "asymmetry": 0.0, "Vzz_axis": "along c", "isotope": "121Sb", "quadrupole_coupling_size_MHz": 271, "highest_NQR_line_MHz": 81.3}, "Sb3": {"Vzz_1e21_V_per_m2": -1.92, "asymmetry": 0.11, "Vzz_axis": "at right angles to c", "isotope": "121Sb", "quadrupole_coupling_size_MHz": 25.3, "highest_NQR_line_MHz": 7.56}}}, "ground_state": {"method": "r²SCAN", "program": "our DFT code", "energy_above_hull_meV_per_atom": 4, "magnetic_order": "none"}, "notes_on_the_results": {"notes": ["By Löwdin's projections, Sb1's p orbital along the axis of Vzz holds 1.33 electrons, and the two across it 1.09 each on average; Sb2's p orbital along the axis of Vzz holds 1.33 electrons, and the two across it 1.09 each on average; Sb3's p orbital along the axis of Vzz holds 1.26 electrons, and the two across it 1.21 each on average. These counts move charge from anions to cations, so they compare only between sites with like neighbours, and to about 0.03 electron. In our tests such counts followed large changes of a gradient, but not always those of about 10%.", "The gradient at Ni1 and Ni2 is less sure than the known error says. In our repeats of gradients over 0.3 × 10²¹ V/m² that passed our other checks, our DFT code's and VASP's sizes differed by over a quarter at 17 of 48 sites of Ni and 12 of 44 of Ir, against 4% of all others.", "At Sr, Ni1, Ni2 and Pd, a coarser mesh of k-points may change the gradient by up to a quarter, or by 0.04 × 10²¹ V/m² where it is small."]}, "run_times": {"this_property": ["Our DFT code, r²SCAN single point with electric field gradients, 2 runs (10 atoms): 19 s (968 k-points) and 35 s (1,960 k-points) on 16 vCPUs (AMD EPYC).", "Our DFT code, r²SCAN single point (10 atoms, 432 k-points): 56 s on 4 vCPUs (AMD EPYC).", "Together these used 18 vCPU-minutes."]}}